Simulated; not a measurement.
{"property": "migration barrier of a dopant or an impurity", "host": "Si3N4", "host_structure": "β-phase", "guest": "K", "defect": "interstitial K", "charge": 1, "unpaired_electrons": 0, "choice_of_charge": "Only this charge was tried. It needn't be the stable one at a given Fermi level.", "definition": "The highest point of the lowest path that was found on which the guest can travel without end in at least one direction, counted from the defect's lowest form (a form is a relaxed local minimum), at a fixed charge and spin. As for diffusion in equilibrium, the path needn't pass through that form, though a guest that starts there has to get out of it first. The guest may take a host atom's site while that atom stays beside it (within 3.3 Å for the lowest form, unless the path has a lower one, and about 4.3 Å on the way, or 0.3 Å more in the larger cell). It leaves out the energy to form the defect, and any trapping at others.", "method": "Plane-wave PAW DFT in our DFT code, on the host's r²SCAN lattice, with the supercell fixed and all atoms free. Forms were relaxed from many starts and joined by climbing-image elastic bands, in r²SCAN at 420 eV, in 126 sites with one mean-value k-point. The search then went on from its low forms and hops in 280 sites with the Γ point. In all it took 47 relaxations and 8 bands in r²SCAN. r²SCAN's barrier is from single points on the deciding structures, at 520 eV with one mean-value k-point. HSE06's adds to each of those the change from r²SCAN to HSE06 in the 126-site cell, where both relaxed the forms and the bands. HSE06 had no search of its own. The barrier has no spin polarisation. Single points at 420 eV, with the searches' k-points, then tested the lowest form and the highest saddle against r²SCAN's triplet and, if that lay under 2.5 eV above, against a start with opposite spins. Warnings about magnetism can come from those. A charged cell has a uniform background, and no correction, which would nearly cancel in a barrier. There is no zero-point, thermal, spin–orbit or added dispersion term.", "known_errors": "Against measured barriers of interstitials, r²SCAN missed 13 in covalent semiconductors, mostly silicon, by 0.11 eV on average (at worst 0.75 too low); 5 of H, Li and He in TiO₂, SnO₂ and In₂O₃ by 0.42 eV on average (at worst 1.15 too low); and 10 loosely measured ones, most in nitrides, by 0.43 eV on average (at worst 1.15 too low). HSE06 did about as well. None was of a halogen or in HfO₂, ZrO₂ or Al₂O₃, and a measured barrier can include trapping or be along a harder direction. The search can miss a lower form or path. A second one, with other random starts and twice the effort, moved 3 of 97 barriers by over 0.1 eV. VASP, on the same structures, came within 0.02 eV of 18 r²SCAN barriers of closed-shell defects in hosts with a gap, on average, and 0.11 at worst.", "migration_barrier_eV": {"r2SCAN": 0.1, "HSE06": 0.09}, "r2SCAN_barrier_is_for_travel": "along [0 0 1]", "directions": {"about": "These are r²SCAN's as relaxed, and those by extent count from form A. Directions and planes are in the conventional cell, and stand for their equivalents, which together may span more dimensions than one path does. All but the lowest had a lighter search, and so are upper bounds.", "r2SCAN_barriers_by_extent_of_travel_eV": {"along [0 0 1]": 0.1}}, "path": {"about": "Structures and energies here are r²SCAN's as relaxed, before the final single points, and energies count from form A. A letter stands for all of a form's copies by symmetry, and a hop may be taken either way. Up to five of the lowest forms are listed, with those on the path. Other atoms than those named may lie well off their sites.", "forms": {"A": {"r2SCAN_energy_eV": 0.0, "is": "K between the sites. Nearest to the guest are 3 N at 2.50 Å, 6 N at 2.78 Å, 3 Si at 2.78 Å and at least 6 Si at 3.10 Å."}, "B": {"r2SCAN_energy_eV": 9.38, "is": "K between the sites. Nearest to the guest are 6 N at 2.16 to 2.46 Å, 1 Si at 2.24 Å and at least 5 Si at 2.46 to 2.67 Å."}}, "hops": [{"hop": 1, "between": ["A", "A"], "largest_moves": "K by 1.4 Å", "r2SCAN_energies_along_it_eV": [0.0, 0.05, 0.1, 0.05, 0.0], "is_the_highest": true}], "a_sequence_of_hops_that_repeats": [1], "at_the_highest_saddle": "Nearest to the guest are 6 N at 2.56 Å and at least 6 Si at 2.87 Å."}, "r2SCAN_as_relaxed_by_sites_in_the_supercell_eV": {"126": 0.1, "280": 0.1, "126, for the larger cell's form and saddle": 0.1}, "structures": {"about": "The cells are the host's r²SCAN ones. The atoms are those within 4.5 Å of the guest, in Å from it, as r²SCAN relaxed them. The saddle needn't lie beside the lowest form.", "space_group": "P6_3/m (176)", "conventional_cell_ang": [[7.605, 0.0, 0.0], [-3.803, 6.587, 0.0], [0.0, 0.0, 2.906]], "supercell_ang": [[0.0, 0.0, 14.528], [15.211, 0.0, 0.0], [-7.606, 13.173, 0.0]], "lowest_form": ["K 0.00 0.00 0.00", "N -1.41 -2.07 0.00", "N -1.09 2.25 0.00", "N 2.49 -0.19 0.00", "N 1.02 -2.16 -1.42", "N 1.36 1.96 -1.42", "N -2.38 0.20 -1.42", "N 1.36 1.96 1.43", "N 1.02 -2.16 1.43", "N -2.38 0.20 1.43", "Si 0.22 -2.77 0.00", "Si -2.51 1.20 0.00", "Si 2.29 1.58 0.00", "Si 2.47 -1.17 -1.45", "Si -2.25 -1.56 -1.45", "Si -0.23 2.73 -1.45", "Si -2.25 -1.56 1.46", "Si -0.23 2.73 1.46", "Si 2.47 -1.17 1.46", "N -1.38 -1.97 -2.89", "N -1.01 2.17 -2.89", "N 2.39 -0.21 -2.89", "N -1.38 -1.97 2.90", "N 2.39 -0.21 2.90", "N -1.01 2.17 2.90", "Si 0.21 -2.67 -2.90", "Si -2.42 1.15 -2.90", "Si 2.21 1.52 -2.90", "Si 0.21 -2.67 2.91", "Si -2.42 1.15 2.91", "Si 2.21 1.52 2.91", "N 0.00 -4.45 0.00", "N 3.85 2.23 0.00", "N -3.86 2.22 0.00"], "highest_saddle": ["K 0.00 0.00 0.00", "N 2.46 -0.19 0.71", "N 1.06 -2.22 -0.71", "N 1.39 2.03 -0.71", "N -1.06 2.22 0.71", "N -2.46 0.19 -0.71", "N -1.39 -2.03 0.71", "Si 2.50 -1.19 -0.73", "Si 2.28 1.57 0.73", "Si -2.28 -1.57 -0.73", "Si 0.22 -2.76 0.73", "Si -0.22 2.76 -0.73", "Si -2.50 1.19 0.73", "N -1.36 -1.95 -2.16", "N -1.01 2.15 -2.16", "N 2.37 -0.20 -2.16", "N 1.36 1.95 2.16", "N -2.37 0.20 2.16", "N 1.01 -2.15 2.16", "Si 2.44 -1.15 2.17", "Si 0.22 -2.69 -2.17", "Si 2.22 1.54 -2.17", "Si -0.22 2.69 2.17", "Si -2.44 1.15 -2.17", "Si -2.22 -1.54 2.17", "N 2.39 -0.21 3.63", "N 1.01 -2.17 -3.63", "N 1.38 1.97 -3.63", "N -1.01 2.17 3.63", "N -2.39 0.21 -3.63", "N -1.38 -1.97 3.63"]}, "warnings_in_any_run_including_those_set_aside": {"cutoff_below_recommended": "The cutoff of 420 eV is below the recommended 500 eV.", "lost_moment": "An atom or the cell lost its initial magnetic moment."}, "run_times": ["a first look at one charge, with several r²SCAN relaxations side by side, in our DFT code (127 atoms): 242 s on 16 vCPUs (AMD EPYC).", "a stretch of the search, which is many r²SCAN relaxations and elastic bands, in our DFT code, 2 runs (127 to 281 atoms): 647 to 990 s each on 16 vCPUs (AMD EPYC).", "r²SCAN single point, in our DFT code, 2 runs (127 atoms): 19 to 22 s each on 16 vCPUs (AMD EPYC).", "r²SCAN single point, at the higher cutoff and on the finer mesh, in our DFT code, 2 runs (281 atoms): 39 to 50 s each on 16 vCPUs (AMD EPYC).", "relaxations in r²SCAN and then in HSE06, in our DFT code (127 atoms): 91 s on 16 vCPUs (AMD EPYC).", "elastic bands in r²SCAN and then in HSE06, with their ends' relaxations, in our DFT code (127 atoms): 274 s on 16 vCPUs (AMD EPYC).", "HSE06 single point, in our DFT code (127 atoms): 72 s on 16 vCPUs (AMD EPYC).", "r²SCAN single points that test a closed shell against spin-polarised states, in our DFT code, 3 runs (127 to 281 atoms): 58 to 149 s each on 16 vCPUs (AMD EPYC)."]}